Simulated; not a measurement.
{"formula": "LiPu4Tl5", "space_group": "P4/mmm", "property": "relaxed structure and formation energy", "method": {"name": "r²SCAN", "program": "dft", "known_error": "On compounds of Pa to Cm in our tests, with or without rVV10, it missed over 50 measured formation enthalpies by 0.07 to 0.08 eV per atom and 147 volumes by 2.2% on average."}, "notes": ["A learned potential took the relaxation's first steps, and DFT finished it. No distortion of lower symmetry was looked for, except any that an order of spins or orbitals brings, so the crystal may be unstable against one.", "The values with spin–orbit coupling rest on a further run, with no atom moved and the spins started along c. All the others leave it out. With Pa to Cm we haven't tested the coupling's effect on the formation energy against measurement, and it can differ much between functionals and between programs.", "The hull is built from a list of measured and predicted phases of these elements, in the same method. Most of those were relaxed by a learned potential and then loosely by DFT, which in a few left the potential's cell as it was.", "In our tests the cohesive energies of Th to Cm missed by up to 1 eV per atom.", "Without spin–orbit coupling, which lowers free atoms of Tl, Pb, Bi and Po, the cohesive energy is too high.", "The density takes Pu's mass number as 244.", "The states at the Fermi level are averaged over about 0.1 eV.", "A label such as Pu1 counts that element's sites, in the structure's order.", "Our list of phases has no other structure of this formula, so none was compared.", "A partly filled 5f shell has several states in r²SCAN, and a calculation can end in one that is up to 0.1 eV per atom above the lowest, with another gap and another ranking of the magnetic orders. In our tests, r²SCAN's volumes for metals with moments on plutonium ran from 6% too small to 10% too large.", "The moments on plutonium are the spins alone, without the orbital moment, which opposes the spin and is usually as large or larger. The real moments on plutonium, and their order, may be quite different, and in many such metals they vanish. With five 5f electrons plutonium's real moment is about 1 μB at most, and with six it is zero, so a larger spin here doesn't mean a larger real moment.", "Plutonium has no stable isotope, so this crystal is radioactive.", "DFT can miss strong correlation in the 5f bands of plutonium, so the real states at the Fermi level may be quite different.", "r²SCAN can give a metal moments that are too large, or that the real one lacks, and can choose the wrong order."], "caution": "Some of these results are doubtful; see the notes after them.", "structure": {"cell": {"a": 3.421, "c": 22.172}, "sites": [["Li", "1a", 0, 0, 0], ["Pu", "2g", 0, 0, 0.1805], ["Pu", "2g", 0, 0, 0.3934], ["Tl", "1d", 0.5, 0.5, 0.5], ["Tl", "2h", 0.5, 0.5, 0.0755], ["Tl", "2h", 0.5, 0.5, 0.286]], "relaxed_in": "r²SCAN", "before_relaxation": {"source": "a calculated one from the Open Quantum Materials Database", "space_group": "P4/mmm", "cell": {"a": 3.348, "c": 22.697}, "sites": [["Li", "1a", 0, 0, 0], ["Pu", "2g", 0, 0, 0.1828], ["Pu", "2g", 0, 0, 0.3941], ["Tl", "1d", 0.5, 0.5, 0.5], ["Tl", "2h", 0.5, 0.5, 0.077], ["Tl", "2h", 0.5, 0.5, 0.288]]}}, "values": {"formation_energy_eV_per_atom": -0.279, "energy_above_hull_meV_per_atom": 1, "cohesive_energy_eV_per_atom": 2.77, "band_gap_eV": 0.0, "states_at_fermi_level_per_eV_per_atom": 1.09, "unenhanced_sommerfeld_coefficient_mJ_per_K2_per_mol_of_atoms": 2.58, "density_g_per_cm3": 12.83, "volume_Å3_per_atom": 25.95, "magnetic_order": "antiferromagnetic", "kind_of_order_is_decided_in_this_method": true, "net_moment_μB_per_formula_unit": 0.0, "formation_energy_with_spin_orbit_eV_per_atom": -0.294, "band_gap_with_spin_orbit_eV": 0.0, "states_at_fermi_level_with_spin_orbit_per_eV_per_atom": 0.92, "dimensions_of_bonding": 3, "is_polar": false, "nearest_neighbours_Å": {"Li–Tl": 2.94, "Pu–Tl": 3.36}, "neighbours": {"Li": "8 Tl at 2.94 Å and 4 Li at 3.42 Å", "Pu1": "8 Tl (4 at 3.36 and 4 at 3.37 Å) and 4 Pu at 3.42 Å [cuboctahedron]", "Pu2": "8 Tl (4 at 3.38 and 4 at 3.39 Å) and 4 Pu at 3.42 Å [cuboctahedron]", "Tl1": "8 Pu at 3.38 Å and 4 Tl at 3.42 Å [cuboctahedron]", "Tl2": "4 Li at 2.94 Å, 5 Tl (1 at 3.35 and 4 at 3.42 Å) and 4 Pu at 3.36 Å", "Tl3": "8 Pu (4 at 3.37 and 4 at 3.39 Å) and 4 Tl at 3.42 Å [cuboctahedron]"}, "lowest_mixture_of_other_formulas": [{"formula": "LiPu3Tl4", "space_group": "P4/mmm", "share_of_atoms": 0.8, "formation_energy_eV_per_atom": -0.281, "structure_is_from": "Alexandria"}, {"formula": "PuTl", "space_group": "P4/mmm", "share_of_atoms": 0.2, "formation_energy_eV_per_atom": -0.278, "structure_is_by_analogy": true}], "energy_above_that_mixture_meV_per_atom": 1}, "notes_on_the_results": {"notes": ["The formation energy is relative to bcc Li, distorted δ-Pu (not its usual form, antiferromagnetic in r²SCAN, unlike the real metal) and hcp Tl.", "The relaxed crystal is itself among the listed phases, one from OQMD.", "Spin–orbit coupling's change in the states at the Fermi level is so large that it may come from a sharp peak in the density of states, and is then unreliable."]}, "run_times": {"relaxation_and_ground_state": ["The learned potential PET-OMat, first guess at the structure, which DFT may not use (10 atoms): 11 s on 4 vCPUs (AMD EPYC).", "r²SCAN single point, 10 runs (10 atoms, spin-polarised): from 19 s (49 k-points) to 65 s (256 k-points, light settings) on 4 vCPUs (AMD EPYC), summing to 8.2 min.", "r²SCAN single point, 23 runs (spin-polarised): from 17 s (20 atoms, 64 k-points, light settings) to 2.2 min (20 atoms, 200 k-points) on 16 vCPUs, summing to 18 min.", "r²SCAN relaxation, 6 runs (spin-polarised): from 51 s (10 atoms, 144 k-points, 5 steps) to 4.6 min (10 atoms, 484 k-points, 5 steps) on 16 vCPUs, summing to 16 min.", "r²SCAN single point with band energies (10 atoms, 484 k-points, bands at 100 k-points, spin-polarised): 3.2 min on 16 vCPUs (Intel Xeon).", "r²SCAN single point with density of states (10 atoms, 98 k-points, 784-point k-mesh for the density of states, spin-polarised): 86 s on 16 vCPUs (Intel Xeon).", "r²SCAN+SOC single point with density of states (10 atoms, 98 k-points, 784-point k-mesh for the density of states): 5.5 min on 16 vCPUs (Intel Xeon).", "Together these used 12 vCPU-hours."]}}